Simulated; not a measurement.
{"formula": "Ru2TiGe", "space_group": "Fm-3m", "property": "relaxed structure and ground state", "method": {"name": "PBEsol", "program": "VASP 6.6.1", "in_general": "The crystal is relaxed with density functional theory in VASP, a plane-wave PAW code, using PBEsol, a GGA functional, with spin. DFT starts from a learned potential's guess (PET-MAD or PET-OMat) where that lies near the starting structure, and from the starting structure too where the guess goes far. A few collinear magnetic orders are tried wherever a moment survives, and the relaxation keeps the starting symmetry unless such an order lowers it. All this is at 0 K, for perfectly ordered crystals, without zero-point energy, spin–orbit coupling, a Hubbard U or long-range dispersion forces. VASP gives the energies, forces and stresses, and our own optimiser moves the atoms and the cell, with the stress corrected for the finite cutoff."}, "values": {"volume_Å3_per_atom": 13.59, "density_g_per_cm3": 9.86, "formation_energy_eV_per_atom": -0.716, "band_gap_eV": 0.0, "magnetic_order": "none"}, "structure": {"cell": {"a": 6.013}, "sites": [["Ru", "8c", 0.25, 0.25, 0.25], ["Ti", "4a", 0, 0, 0], ["Ge", "4b", 0.5, 0.5, 0.5]], "relaxed_in": "PBEsol", "starting_structure": "a calculated one from the Materials Cloud three-dimensional crystals database, as copied in the data set Massive Atomic Diversity", "before_relaxation": {"space_group": "Fm-3m", "cell": {"a": 6.007}, "sites": [["Ru", "8c", 0.25, 0.25, 0.25], ["Ti", "4a", 0, 0, 0], ["Ge", "4b", 0.5, 0.5, 0.5]]}}, "notes_on_the_results": {"notes": ["Relaxed Ru₂TiGe: space group Fm-3m, 4 atoms in the primitive cell, 13.59 Å³ per atom, 9.86 g/cm³", "Neighbours: Ru has 4 Ti at 2.60 Å, 4 Ge at 2.60 Å and 6 Ru at 3.01 Å. Ti has 8 Ru at 2.60 Å and 6 Ge at 3.01 Å. Ge has 8 Ru at 2.60 Å and 6 Ti at 3.01 Å.", "Formation energy: −0.716 eV per atom, from hcp Ru (space group P6_3/mmc), ω-Ti (space group P6/mmm; PBEsol puts this form 14 meV per atom lower than hcp Ti) and Ge (space group Fd-3m).", "Magnetism: no moments. No lower state came from starting with parallel spins.", "Band gap (PBEsol): none, as the valence and conduction bands overlap, by at least 0.21 eV. The density of states at the Fermi level, averaged over about 0.1 eV, is 0.04 per eV per atom."]}, "run_times": {"this_calculation": ["VASP, PBEsol single point, 3 runs (4 atoms, light settings): from 11 s (432 k-points) to 22 s (432 k-points, spin-polarised) on 16 vCPUs, summing to 54 s.", "The learned potential PET-OMat, finite-difference Hessian to precondition DFT's relaxation, 2 runs (4 atoms): 11 to 12 s each on 4 vCPUs.", "VASP, PBEsol relaxation, 2 runs (4 atoms, 3 steps): 28 s (7×7×7 k-mesh) and 63 s (2,000 k-points) on 16 vCPUs.", "VASP, PBEsol single point with band energies (4 atoms, 9×9×9 k-mesh, bands at 328 k-points): 56 s on 16 vCPUs (AMD EPYC).", "Together these used 55 vCPU-minutes."]}}